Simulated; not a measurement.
{"formula": "LiBeN", "space_group": "P2_1/c", "property": "point defect", "of": {"defect": "Cu on Be's site"}, "method": {"name": "HSE06 supercell at one k-point, with the atoms held where r²SCAN left them after a search in PBEsol, and corrected for its size", "program": "VASP 6.6.1, with our DFT code for the band gap and the permittivities, and pydefect 0.10.1 for the correction"}, "notes": ["Charges from +1 to −3 were calculated, in a supercell of 96 atoms whose images lie 9.8 Å apart. There, at one mean-value k-point, away from Γ, VASP relaxed 18 defect structures with PBEsol, and then, with r²SCAN, the best at each charge that the defect held. A relaxation stops, often at its first step in the second functional, once it is predicted to gain under 4 meV more in the first or 8 meV in the second, and that gain is counted. One that runs out of steps may have up to 50 meV left. The size correction (after Kumagai and Oba) uses a static permittivity of 7.2 to 10.4 by axis.", "Where Cu has a partly filled d or f shell, its levels are less sure, since its structures and spins come from semilocal functionals, and a hybrid too can misplace such a shell.", "Only the nearest neighbours are listed, so longer bonds may be left out.", "The remaining notes are on the crystal's structure and ground state.", "The gap in r²SCAN is typically 20 to 30% too narrow, by our tests."], "caution": "Some of these results are doubtful; see the notes after them.", "values": {"host_band_gap_eV": 3.9, "stable_charges": [1, 0, -1], "transition_levels": [{"charges": "+1/0", "above_valence_band_eV": 0.34, "below_conduction_band_eV": 3.55}, {"charges": "0/-1", "above_valence_band_eV": 1.98, "below_conduction_band_eV": 1.92}]}, "structure": {"cell": {"a": 4.518, "b": 4.722, "c": 5.777, "beta": 125.09}, "sites": [["Li", "4e", 0.1763, 0.042, 0.4119], ["Be", "4e", 0.4189, 0.6073, 0.6071], ["N", "4e", 0.3482, 0.6958, 0.3001]], "relaxed_in": "r²SCAN", "starting_structure": "a measured one from the Crystallography Open Database"}, "ground_state": {"method": "r²SCAN", "program": "our DFT code", "energy_above_hull_meV_per_atom": 0, "magnetic_order": "none"}, "notes_on_the_results": {"notes": ["VASP then ran HSE06 on three of the defect's structures and on the perfect cell, with the atoms held. Those are the states that were stable in r²SCAN or might become so, with any other spin that lay lowest in PBEsol but that neither of the two could hold, and the hybrid hasn't tested any other charge. The valence-band top is the perfect cell's highest level, moved by r²SCAN's step from its k-point to the true top, and the gap of 3.9 eV is HSE06's by our DFT code.", "As the Fermi level rises through the gap, the defect's charge goes from +1 to 0, then −1. (+1/0) lies 0.34 eV above the valence-band top and 3.55 eV below the conduction-band bottom. (0/−1) lies 1.98 eV above the valence-band top and 1.92 eV below the conduction-band bottom.", "Counting from the valence-band top, the study from r²SCAN's energies, in the same gap, has (+1/0) at 0.81 eV; (0/−1) at 2.14 eV.", "At a charge of −1, it has 3 N at 1.87 to 2.04 Å and 1 Be at 2.23 Å, where Be had 3 N at 1.62 to 1.67 Å and 1 Be at 2.03 Å, and lies 0.4 Å off the site. At a charge of 0, with one unpaired electron and 54% of the atoms' spin on one Cu, it has 3 N at 1.79 to 1.92 Å, where Be had 3 N at 1.62 to 1.67 Å. At a charge of +1, it has 3 N at 1.75 to 1.89 Å, where Be had 3 N at 1.62 to 1.67 Å.", "In r²SCAN another spin lay about as low at a charge of +1. The hybrid may not have been run with that spin, so such a charge may be more stable than it seems here.", "HSE06 often makes so wide a gap too narrow, by a few tenths of an eV or, in the widest, by over 2 eV, so levels may lie further from one edge or both than is given, and one just inside the true gap may be missed.", "The remaining notes are on the crystal's structure and ground state.", "Only estimates put some other structures of this formula higher, so one may still be lower. They rest partly on a stored DFT result in our DFT code's r²SCAN+rVV10, shifted by a fit to the scale of our DFT code's r²SCAN, and partly on structures that a learned potential relaxed, and DFT didn't."], "on_the_method": {"known_error": "Only two deep acceptors' levels were checked, which were 0.06 and 0.13 eV deeper than measured."}}, "run_times": {"this_property": ["Our DFT code, r²SCAN single point (12 atoms, 90 k-points): 7 s on 4 vCPUs (AMD EPYC).", "Our DFT code, HSE06 single point with band energies (12 atoms, 48 k-points, bands at 1 k-point): 16 s on 16 vCPUs (AMD EPYC).", "Our DFT code, r²SCAN single point with band energies (12 atoms, 180 k-points, bands at 4 k-points): 7 s on 4 vCPUs (AMD EPYC).", "Our DFT code, r²SCAN DFPT Γ-point phonons, permittivity and Born charges with their ground state (12 atoms, 90 k-points, further k-points of its own for the field's response): 19 s on 16 vCPUs (AMD EPYC).", "pydefect, finite-size charge corrections, 21 runs: 1 to 3 s each on 4 vCPUs (AMD EPYC), summing to 50 s.", "Its runs, timed or not, include those on the perfect crystal, and the semilocal search for the defect's structures."]}}